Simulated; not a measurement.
{"formula": "USb", "space_group": "R-3m", "property": "orbital make-up of the electronic states", "method": {"name": "r²SCAN+rVV10, with Löwdin's projections of the states", "program": "our DFT code", "known_error": "In our tests on 61 crystals, our DFT code and VASP agreed within 0.05 eV on a centre and 1 point on a share nine times in ten, but another choice of orbitals often changes a share by 10 to 60% of itself, and typically moves a centre by 0.1 eV, or by 0.3 for an early metal's d and 0.7 for a metal's p."}, "notes": ["Our DFT code projects the states on free atoms' orbitals, made orthogonal by Löwdin's method, and our own script averages over energy, so counts and shares are approximate.", "A shell's centre is the mean energy of the middle 80% of its filled states, over all its element's atoms, and its marks are the means around their 10% and 90% points. Its count includes its share of the bonds, so a formally empty shell has one too.", "Energies are from the Fermi level, and states are counted down to −12 eV, or −17 for U 6d, Sb 5s and Sb 5p. A shell may have gaps between its marks, so its centre is a mean and needn't be a level. Weight in a distant band can pull a mark far out, and the centre too.", "In reality the 5f states of U are much changed by spin–orbit coupling and by correlation, which are left out, so their figures are only a rough guide.", "Densities of states are of both spins, and are converged to about 5%, except beside narrow peaks and in dips. Those at the Fermi level are averaged over about 0.1 eV, so beside a steep edge they take in its tail.", "The rest of the states lies in shells that aren't named, such as most elements' outer s, or in no orbital, as between the atoms. Most metals' empty p shells aren't projected on, so their neighbours' counts and shares take in part of that weight.", "The d shell of U is wide enough to take in part of the neighbours' states, so its weight in the filled states and at the Fermi level can be too high.", "These states are calculated without spin–orbit coupling, which would split Sb 5p.", "The remaining notes are on the crystal's structure and ground state.", "A partly filled 5f shell has several states in r²SCAN, and a calculation can end in one that is up to 0.1 eV per atom above the lowest, with another gap and another ranking of the magnetic orders. In our tests, r²SCAN's volumes for metals with moments on uranium ran from 4% too small to 7% too large. An order of the 5f electrons can distort a crystal far more here than it really does: in our tests it strained a cubic one by 3.5%.", "DFT can miss strong correlation in the 5f bands of uranium, so the real states at the Fermi level may be quite different.", "r²SCAN+rVV10 can give a metal moments that are too large, or that the real one lacks, and can choose the wrong order."], "caution": "The crystal's structure or ground state is in some doubt; see the notes after the results.", "structure": {"cell": {"a": 4.339, "c": 11.396}, "sites": [["U", "3a", 0, 0, 0], ["Sb", "3b", 0, 0, 0.5]], "relaxed_in": "r²SCAN+rVV10", "starting_structure": "a measured one from the Crystallography Open Database"}, "values": {"filled_shells": {"U 6d": {"electrons_per_atom": 2.4, "centre_eV": null, "lower_mark_eV": null, "upper_mark_eV": -0.7}, "U 5f": {"electrons_per_atom": 3.0, "centre_eV": -0.54, "lower_mark_eV": -1.6, "upper_mark_eV": -0.3}, "Sb 5s": {"electrons_per_atom": 1.4, "centre_eV": -9.15, "lower_mark_eV": -9.7, "upper_mark_eV": -8.2}, "Sb 5p": {"electrons_per_atom": 3.5, "centre_eV": -2.41, "lower_mark_eV": -3.8, "upper_mark_eV": -1.5}}, "states_at_the_fermi_level_per_eV_per_atom": 0.29, "mean_states_per_eV_per_atom_in_ranges_from_the_fermi_level": {"−1.5 to 0 eV": 1.15, "−0.3 to 0 eV": 0.84, "0 to 0.3 eV": 0.22, "0 to 1.5 eV": 1.45}, "shares_at_the_fermi_level_percent": {"U 5f": 49, "U 6d": 42, "Sb 5p": 7, "the rest": 1}, "states_at_the_fermi_level_per_eV_per_atom_of_its_element": {"U 6d": 0.25, "U 5f": 0.29, "Sb 5s": 0.001, "Sb 5p": 0.039}}, "ground_state": {"method": "r²SCAN+rVV10", "program": "our DFT code", "energy_above_hull_meV_per_atom": 0, "magnetic_order": "ferromagnetic", "kind_of_order_is_decided_in_this_method": false}, "notes_on_the_results": {"notes": ["Part of U 6d lies far down, among the s bands, which pull its lower mark down to −8.3 eV, and can pull its centre too, which comes out at −2.76 eV, so neither is given as a value.", "Within 1.5 eV of the Fermi level the density of states, per eV and atom and averaged over about 0.1 eV, is highest (4.10) at −0.50 eV. It stays above half of that from −0.62 to −0.33 eV. Within 1.5 eV of the Fermi level it is lowest (0.21) at +0.15 eV.", "The remaining notes are on the crystal's structure and ground state.", "Its volume ends 5% larger than in the measured structure from which it began, which is beyond the usual error.", "The crystal's relaxation began in space group Fm-3m with 2 atoms in the primitive cell, and didn't keep that symmetry.", "The ground state's moments on uranium are the spins alone, without the orbital moments that spin–orbit coupling brings. The real moments on uranium, and their order, may be quite different, and in many such metals they vanish.", "The magnetic order is undecided, since an order that lay near or below parallel spins in rougher runs has no final run on this structure.", "Spin–orbit coupling takes the ground state's density of states at the Fermi level from 0.29 to 0.56 per eV per atom. So large a change may come from a sharp peak, and is then unreliable."]}, "run_times": {"this_property": ["Our DFT code, r²SCAN+rVV10 single point with density of states (4 atoms, 10×10×10 k-mesh, 18×18×18 k-mesh for the density of states, spin-polarised): 60 s on 16 vCPUs (Intel Xeon)."]}}